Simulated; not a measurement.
{"formula": "CsCaCl3", "space_group": "Pm-3m", "property": "relaxed structure and ground state", "method": {"name": "MS2", "program": "VASP 6.6.1", "in_general": "The crystal is relaxed with density functional theory in VASP, a plane-wave PAW code, using MS2, a meta-GGA functional, with spin. DFT starts from a learned potential's guess (PET-MAD or PET-OMat) where that lies near the starting structure, and from the starting structure too where the guess goes far. A few collinear magnetic orders are tried wherever a moment survives, and the relaxation keeps the starting symmetry unless such an order lowers it. All this is at 0 K, for perfectly ordered crystals, without zero-point energy, spin–orbit coupling, a Hubbard U or long-range dispersion forces. VASP gives the energies, forces and stresses, and our own optimiser moves the atoms and the cell, with the stress corrected for the finite cutoff. In our tests, runs on one structure settled in states up to 0.17 eV per atom apart, and volumes were up to 8% too small."}, "structure": {"cell": {"a": 5.413}, "sites": [["Cs", "1a", 0, 0, 0], ["Ca", "1b", 0.5, 0.5, 0.5], ["Cl", "3c", 0, 0.5, 0.5]], "relaxed_in": "MS2", "starting_structure": "the ideal cubic perovskite, at the Materials Project's calculated volume", "before_relaxation": {"space_group": "Pm-3m", "cell": {"a": 5.418}, "sites": [["Cs", "1a", 0, 0, 0], ["Ca", "1b", 0.5, 0.5, 0.5], ["Cl", "3c", 0, 0.5, 0.5]]}}, "values": {"volume_Å3_per_atom": 31.72, "density_g_per_cm3": 2.92, "formation_energy_eV_per_atom": -2.457, "band_gap_eV": 6.19, "least_direct_gap_eV": 6.41, "magnetic_order": "none"}, "notes_on_the_results": {"notes": ["Relaxed CsCaCl₃: space group Pm-3m, 5 atoms in the primitive cell, 31.72 Å³ per atom, 2.92 g/cm³", "Neighbours: Cs has 12 Cl at 3.83 Å [CsCl₁₂ cuboctahedron]. Ca has 6 Cl at 2.71 Å [CaCl₆ octahedron]. Cl has 2 Ca at 2.71 Å (180° apart) and 4 Cs at 3.83 Å.", "Formation energy: −2.457 eV per atom, from bcc Cs (space group Im-3m), fcc Ca (space group Fm-3m) and Cl₂ molecules.", "Magnetism: no moments survive from a start with parallel spins.", "Band gap (MS2): 6.19 eV, indirect, from R to Γ. The least direct gap is 6.41 eV, at Γ."]}, "run_times": {"this_calculation": ["The learned potential PET-MAD, first guess at the structure, which DFT may not use (5 atoms): 10 s on 4 vCPUs (AMD EPYC).", "VASP, MS2 single point, 2 runs (5 atoms): 40 s (32 k-points, spin-polarised, light settings) and 47 s (128 k-points) on 4 vCPUs (AMD EPYC).", "The learned potential PET-OMat, finite-difference Hessian to precondition DFT's relaxation (5 atoms): 13 s on 4 vCPUs (AMD EPYC).", "VASP, MS2 relaxation (5 atoms, 32 k-points, 3 steps): 75 s on 4 vCPUs (AMD EPYC).", "VASP, MS2 single point with band energies (5 atoms, 54 k-points, bands at 46 k-points): 2.0 min on 4 vCPUs (AMD EPYC).", "Together these used 20 vCPU-minutes."]}}